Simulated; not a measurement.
{"formula": "AgAl", "space_group": "P2_1/m", "property": "plasma frequency and Fermi velocity", "method": {"name": "r²SCAN", "program": "The DFT code and BoltzTraP2 26.3.1", "known_error": "In our tests on 28 metals, its plasma frequencies missed the measured ones by 13% in the median and were mostly too high, most of all in the magnets Fe and FeSn, at 1.7 and 2.6 times the measured."}, "notes": ["BoltzTraP2 interpolated the bands from 1122 irreducible k-points. The sums over the Fermi surface are at 300 K, without spin–orbit coupling. The plasma frequency is Drude's, unscreened. All electrons are taken to have one mean free path λ, which isn't calculated. Correlations that make electrons heavier are left out."], "structure": {"cell": {"a": 6.65, "b": 3.023, "c": 6.729, "beta": 95.19}, "sites": [["Ag", "2e", 0.0207, 0.25, 0.1794], ["Ag", "2e", 0.4523, 0.25, 0.3148], ["Al", "2e", 0.3233, 0.25, 0.9166], ["Al", "2e", 0.8229, 0.25, 0.5066]], "relaxed_in": "r²SCAN", "starting_structure": "a calculated one from the Alexandria database"}, "values": {"plasma_frequency_eV": 5.75, "rms_fermi_velocity_1e5_m_per_s": 9.86, "resistivity_times_mean_free_path_1e-16_ohm_m2": 15.6, "lowest_plasma_frequency_eV": 5.24, "highest_plasma_frequency_eV": 6.15, "resistivity_times_mean_free_path_along_best_axis_1e-16_ohm_m2": 13.9, "resistivity_times_mean_free_path_along_worst_axis_1e-16_ohm_m2": 18.3}, "ground_state": {"method": "r²SCAN", "program": "dft", "energy_above_hull_meV_per_atom": 24, "magnetic_order": "none"}, "notes_on_the_results": {"notes": ["The plasma frequency is 6.15 eV at 13° from the normal to the bc plane, 5.83 along b and 5.24 at 13° from c, with a root mean square of 5.75. On their own k-mesh, these sums have 0.22 states per eV and atom at the Fermi level.", "The resistivity times λ is 13.9 × 10⁻¹⁶ Ω m² at 17° from the normal to the bc plane, 15.1 along b and 18.3 at 17° from c, with a harmonic mean of 15.6.", "The remaining notes are on the crystal's structure and ground state.", "Another structure of this formula, one from Alexandria in space group Pmmn, lies 24 meV per atom below the crystal.", "Another structure of this formula, in space group R-3m, lies 6 meV per atom below the crystal."]}, "run_times": {"this_property": ["r²SCAN single point with band energies, 5 runs (8 atoms, 324 k-points): from 8 s (bands at 156 k-points) to 17 s (bands at 320 k-points) on 16 vCPUs (Intel Xeon), summing to 60 s.", "BoltzTraP2, band interpolation and Boltzmann transport, 3 runs (8 atoms, 5 bands): from 12 s (156 irreducible k-points) to 12 s (1,122 irreducible k-points) on 4 vCPUs (AMD EPYC), summing to 36 s.", "Together these used 18 vCPU-minutes."]}}